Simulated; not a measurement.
{"formula": "Li2RaMg(PO4)2", "space_group": "P-3", "property": "band gap", "method": {"name": "HSE06, without phonons or spin–orbit coupling, but for the values that name the coupling", "program": "dft"}, "notes": ["The change that spin–orbit coupling makes to the gap is from HSE06 made self-consistent with it.", "The remaining notes are on the crystal's structure and ground state.", "Nearly all the compounds of Ra from which the hull is built are copies of like elements' compounds, so a missing competing phase is likelier than usual."], "caution": "The crystal's structure or ground state is in some doubt; see the notes after the results.", "structure": {"cell": {"a": 4.985, "c": 7.852}, "sites": [["Li", "2d", "1/3", "2/3", 0.3754], ["Ra", "1a", 0, 0, 0], ["Mg", "1b", 0, 0, 0.5], ["P", "2d", "1/3", "2/3", 0.7267], ["O", "2d", "1/3", "2/3", 0.9202], ["O", "6g", 0.0586, 0.361, 0.6578]], "relaxed_in": "r²SCAN", "starting_structure": "a guess, made by putting other elements into another crystal's structure, with its cell estimated from like compounds, by learned potentials and a fit to DFT's volumes"}, "values": {"band_gap_eV": 7.15, "gap_type": "indirect", "valence_top_at": "A", "conduction_bottom_at": "Γ", "least_direct_gap_eV": 7.27, "least_direct_gap_at": "Γ", "band_gap_with_spin_orbit_eV": 7.09, "least_direct_gap_with_spin_orbit_eV": 7.22}, "ground_state": {"method": "r²SCAN", "program": "dft", "energy_above_hull_meV_per_atom": 0, "band_gap_eV": 6.1, "band_gap_with_spin_orbit_eV": 6.06, "magnetic_order": "none"}, "notes_on_the_results": {"notes": ["The remaining notes are on the crystal's structure and ground state.", "The crystal's relaxation moved far from the starting structure."], "on_the_method": {"known_error": "In our tests on 19 crystals other than halides to which it gave over 6 eV, HSE06 missed the measured gap, mostly an edge of absorption, by 0.65 eV on average, and was usually too narrow."}}, "run_times": {"this_property": ["HSE06 single point with band energies (14 atoms, 36 k-points, bands at 2 k-points): 13 s on 16 vCPUs (Intel Xeon).", "HSE06 single point (14 atoms, 24 k-points): 15 s on 16 vCPUs (Intel Xeon).", "HSE06+SOC single point (14 atoms, 24 k-points): 3.8 min on 16 vCPUs (Intel Xeon).", "Together these used 69 vCPU-minutes."]}}